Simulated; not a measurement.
{"series": "A free film of Hf0.5Zr0.5O2 with faces that come from the fluorite cube's {111}, 3 layers of cations thick, at its crystal's own lattice, with 4 × (O replaced by 2 F) on each face of the cell", "what_changes": "the phase and its face", "about": "These values are gathered from the members' own records, and the series may have further members that aren't given here. A pair of members is compared in the methods that have both. The methods disagree on it if two put it in opposite orders, each by more than any stated margin, and it's otherwise too close to tell if one is within that margin. Signs are counted likewise. A percentage is null where the mean size is within the margin. Agreement between methods doesn't show that they're right.", "quantities": [{"quantity": "the mean surface energy of its two faces, against free HF and H2O at 0 K, in J/m²", "methods_and_checks": ["Single points, in VASP unless another code is named, on r²SCAN+rVV10 structures that the learned potential PET-MAD searched, at 0 K with static nuclei. One-shot HSE06 is HSE06's energy and levels on r²SCAN+rVV10's orbitals, without self-consistency. It hasn't been checked against measurements. A search with twice the effort, from another seed, found a lower form, by over 0.02 J/m², in 3 of 34 films with an ending or moved ions that keep their phase. The largest gain was 0.09 J/m², or 8% of their mean surface energy. The records give the forms so found, but a film with no such start may have missed as much."], "members": [{"member": "monoclinic (P2₁/c), (-111)", "r²SCAN+rVV10": -1.148, "r²SCAN": -1.252, "PBEsol": -0.996, "LDA": -1.242, "one-shot HSE06": -1.004, "HSE06": -1.011}, {"member": "monoclinic (P2₁/c), (111)", "note": "It was cut through a plane of cations, which left at least one face grooved or stepped, with its outer plane only partly filled. Its layers here are equal groups of cations in order of their heights as cut, and one may span two planes. It's so thin that our marks say little about its phase. It lies on another cut of the crystal than the one that breaks the fewest bonds, on which it ended higher or left its phase. Like films may lie on either cut, and a difference between them can be mainly due to that. The bare film that its change counts from lies on another cut of the crystal, so that change includes rearranging the film from one cut to the other. Its cut leaves two unlike faces.", "r²SCAN+rVV10": -0.868, "r²SCAN": -1.045, "PBEsol": -0.83, "LDA": -0.883, "one-shot HSE06": -0.949, "HSE06": -0.955}, {"member": "polar orthorhombic (Pca2₁), (111)", "note": "A film that we count as having left this phase is 0.04 J/m² lower in r²SCAN+rVV10. Its faces have over 11 μC/cm² of uncancelled charge. It may be partway to the tetragonal (P4₂/nmc) phase, whose crystal, turned and evenly strained, fits its middle better than its own does: the atoms are a root-mean-square 0.26 Å off, against 0.28. It was cut through a plane of cations, which left at least one face grooved or stepped, with its outer plane only partly filled. Its layers here are equal groups of cations in order of their heights as cut, and one may span two planes. It's so thin that our marks say little about its phase. It lies on another cut of the crystal than the one that breaks the fewest bonds, on which it ended higher or left its phase. Like films may lie on either cut, and a difference between them can be mainly due to that. The bare film that its change counts from lies on another cut of the crystal, so that change includes rearranging the film from one cut to the other."}, {"member": "tetragonal (P4₂/nmc), (101)", "note": "A film that we count as having left this phase is 0.06 J/m² lower in r²SCAN+rVV10. It was cut through a plane of cations, which left at least one face grooved or stepped, with its outer plane only partly filled. Its layers here are equal groups of cations in order of their heights as cut, and one may span two planes. It's so thin that our marks say little about its phase. It lies on another cut of the crystal than the one that breaks the fewest bonds, on which it ended higher or left its phase. Like films may lie on either cut, and a difference between them can be mainly due to that. The bare film that its change counts from lies on another cut of the crystal, so that change includes rearranging the film from one cut to the other. The bare film that its change counts from is only metastable, 0.02 J/m² over one that has left the phase, in r²SCAN+rVV10.", "r²SCAN+rVV10": -1.109, "r²SCAN": -1.3, "PBEsol": -1.064, "LDA": -1.148, "one-shot HSE06": -1.193, "HSE06": -1.199}], "agreement": {"margin": 0.02, "all methods": {"on_each_member's_sign": {"agree": 3, "disagree": 0}, "on_each_pair's_order": {"agree": 2, "disagree": 1}}, "r²SCAN against r²SCAN+rVV10": {"on_each_member's_sign": {"agree": 3, "disagree": 0}, "on_each_pair's_order": {"agree": 2, "disagree": 1}, "mean_difference": -0.157, "mean_absolute_difference_as_percent_of_the_mean_size": 15.1, "mean_absolute_difference_in_changes_between_members_as_percent_of_their_mean_size": 31.1}, "PBEsol against r²SCAN+rVV10": {"on_each_member's_sign": {"agree": 3, "disagree": 0}, "on_each_pair's_order": {"agree": 2, "disagree": 1}, "mean_difference": 0.0783, "mean_absolute_difference_as_percent_of_the_mean_size": 7.5, "mean_absolute_difference_in_changes_between_members_as_percent_of_their_mean_size": 40.7}, "LDA against r²SCAN+rVV10": {"on_each_member's_sign": {"agree": 3, "disagree": 0}, "on_each_pair's_order": {"agree": 3, "disagree": 0}, "mean_difference": -0.0493, "mean_absolute_difference_as_percent_of_the_mean_size": 4.7, "mean_absolute_difference_in_changes_between_members_as_percent_of_their_mean_size": 28.2}, "one-shot HSE06 against r²SCAN+rVV10": {"on_each_member's_sign": {"agree": 3, "disagree": 0}, "on_each_pair's_order": {"agree": 2, "disagree": 1}, "mean_difference": -0.007, "mean_absolute_difference_as_percent_of_the_mean_size": 9.9, "mean_absolute_difference_in_changes_between_members_as_percent_of_their_mean_size": 81.4}, "HSE06 against r²SCAN+rVV10": {"on_each_member's_sign": {"agree": 3, "disagree": 0}, "on_each_pair's_order": {"agree": 2, "disagree": 1}, "mean_difference": -0.0133, "mean_absolute_difference_as_percent_of_the_mean_size": 10.0, "mean_absolute_difference_in_changes_between_members_as_percent_of_their_mean_size": 81.1}}}, {"quantity": "the film's energy over the compound's usual crystal, against free HF and H2O at 0 K, in meV per cation", "methods_and_checks": ["Single points, in VASP unless another code is named, on r²SCAN+rVV10 structures that the learned potential PET-MAD searched, at 0 K with static nuclei. One-shot HSE06 is HSE06's energy and levels on r²SCAN+rVV10's orbitals, without self-consistency. It hasn't been checked against measurements. A search with twice the effort, from another seed, found a lower form, by over 0.02 J/m², in 3 of 34 films with an ending or moved ions that keep their phase. The largest gain was 0.09 J/m², or 8% of their mean surface energy. The records give the forms so found, but a film with no such start may have missed as much."], "members": [{"member": "monoclinic (P2₁/c), (-111)", "r²SCAN+rVV10": -524.8, "r²SCAN": -572.6, "PBEsol": -455.5, "LDA": -567.9, "one-shot HSE06": -459.3, "HSE06": -462.4}, {"member": "monoclinic (P2₁/c), (111)", "note": "It was cut through a plane of cations, which left at least one face grooved or stepped, with its outer plane only partly filled. Its layers here are equal groups of cations in order of their heights as cut, and one may span two planes. It's so thin that our marks say little about its phase. It lies on another cut of the crystal than the one that breaks the fewest bonds, on which it ended higher or left its phase. Like films may lie on either cut, and a difference between them can be mainly due to that. The bare film that its change counts from lies on another cut of the crystal, so that change includes rearranging the film from one cut to the other. Its cut leaves two unlike faces.", "r²SCAN+rVV10": -442.4, "r²SCAN": -532.6, "PBEsol": -423.2, "LDA": -449.9, "one-shot HSE06": -483.5, "HSE06": -486.5}, {"member": "polar orthorhombic (Pca2₁), (111)", "note": "A film that we count as having left this phase is 0.04 J/m² lower in r²SCAN+rVV10. Its faces have over 11 μC/cm² of uncancelled charge. It may be partway to the tetragonal (P4₂/nmc) phase, whose crystal, turned and evenly strained, fits its middle better than its own does: the atoms are a root-mean-square 0.26 Å off, against 0.28. It was cut through a plane of cations, which left at least one face grooved or stepped, with its outer plane only partly filled. Its layers here are equal groups of cations in order of their heights as cut, and one may span two planes. It's so thin that our marks say little about its phase. It lies on another cut of the crystal than the one that breaks the fewest bonds, on which it ended higher or left its phase. Like films may lie on either cut, and a difference between them can be mainly due to that. The bare film that its change counts from lies on another cut of the crystal, so that change includes rearranging the film from one cut to the other.", "r²SCAN+rVV10": -455.3, "r²SCAN": -527.9, "PBEsol": -421.2, "LDA": -477.1, "one-shot HSE06": -468.7, "HSE06": -471.9}, {"member": "tetragonal (P4₂/nmc), (101)", "note": "A film that we count as having left this phase is 0.06 J/m² lower in r²SCAN+rVV10. It was cut through a plane of cations, which left at least one face grooved or stepped, with its outer plane only partly filled. Its layers here are equal groups of cations in order of their heights as cut, and one may span two planes. It's so thin that our marks say little about its phase. It lies on another cut of the crystal than the one that breaks the fewest bonds, on which it ended higher or left its phase. Like films may lie on either cut, and a difference between them can be mainly due to that. The bare film that its change counts from lies on another cut of the crystal, so that change includes rearranging the film from one cut to the other. The bare film that its change counts from is only metastable, 0.02 J/m² over one that has left the phase, in r²SCAN+rVV10.", "r²SCAN+rVV10": -425.1, "r²SCAN": -495.4, "PBEsol": -392.1, "LDA": -453.9, "one-shot HSE06": -433.8, "HSE06": -437.3}], "agreement": {"margin": 3.0, "all methods": {"on_each_member's_sign": {"agree": 4, "disagree": 0}, "on_each_pair's_order": {"agree": 2, "disagree": 4}}, "r²SCAN against r²SCAN+rVV10": {"on_each_member's_sign": {"agree": 4, "disagree": 0}, "on_each_pair's_order": {"agree": 5, "disagree": 1}, "mean_difference": -70.2, "mean_absolute_difference_as_percent_of_the_mean_size": 15.2, "mean_absolute_difference_in_changes_between_members_as_percent_of_their_mean_size": 41.5}, "PBEsol against r²SCAN+rVV10": {"on_each_member's_sign": {"agree": 4, "disagree": 0}, "on_each_pair's_order": {"agree": 5, "disagree": 0, "too_close_to_tell": 1}, "mean_difference": 38.9, "mean_absolute_difference_as_percent_of_the_mean_size": 8.4, "mean_absolute_difference_in_changes_between_members_as_percent_of_their_mean_size": 48.5}, "LDA against r²SCAN+rVV10": {"on_each_member's_sign": {"agree": 4, "disagree": 0}, "on_each_pair's_order": {"agree": 5, "disagree": 1}, "mean_difference": -25.3, "mean_absolute_difference_as_percent_of_the_mean_size": 5.5, "mean_absolute_difference_in_changes_between_members_as_percent_of_their_mean_size": 36.5}, "one-shot HSE06 against r²SCAN+rVV10": {"on_each_member's_sign": {"agree": 4, "disagree": 0}, "on_each_pair's_order": {"agree": 3, "disagree": 3}, "mean_difference": 0.575, "mean_absolute_difference_as_percent_of_the_mean_size": 7.0, "mean_absolute_difference_in_changes_between_members_as_percent_of_their_mean_size": 104.0}, "HSE06 against r²SCAN+rVV10": {"on_each_member's_sign": {"agree": 4, "disagree": 0}, "on_each_pair's_order": {"agree": 3, "disagree": 3}, "mean_difference": -2.62, "mean_absolute_difference_as_percent_of_the_mean_size": 7.3, "mean_absolute_difference_in_changes_between_members_as_percent_of_their_mean_size": 103.8}}}, {"quantity": "the film's gap, in eV", "methods_and_checks": ["Single points, in VASP unless another code is named, on r²SCAN+rVV10 structures that the learned potential PET-MAD searched, at 0 K with static nuclei. One-shot HSE06 is HSE06's energy and levels on r²SCAN+rVV10's orbitals, without self-consistency. The crystals' ionisation energies in HSE06, one-shot or self-consistent, against 9 from photoemission on oxides and GaN: 7% off on average (our mark is 10%), and 3 are too large in size; the changes between them are 71% off (mark 50%), and 24 of 27 go the right way. This missed our marks. A search with twice the effort, from another seed, found a lower form, by over 0.02 J/m², in 3 of 34 films with an ending or moved ions that keep their phase. The largest gain was 0.09 J/m², or 8% of their mean surface energy. The records give the forms so found, but a film with no such start may have missed as much. One-shot gaps are wider than self-consistent ones by 10% in TiO2, 32% in CeO2, and within 5% of them in our other compounds that had both."], "members": [{"member": "monoclinic (P2₁/c), (-111)", "r²SCAN+rVV10": 4.98, "one-shot HSE06": 6.23, "HSE06": 6.14}, {"member": "monoclinic (P2₁/c), (111)", "note": "It was cut through a plane of cations, which left at least one face grooved or stepped, with its outer plane only partly filled. Its layers here are equal groups of cations in order of their heights as cut, and one may span two planes. It's so thin that our marks say little about its phase. It lies on another cut of the crystal than the one that breaks the fewest bonds, on which it ended higher or left its phase. Like films may lie on either cut, and a difference between them can be mainly due to that. The bare film that its change counts from lies on another cut of the crystal, so that change includes rearranging the film from one cut to the other. Its cut leaves two unlike faces.", "r²SCAN+rVV10": 4.97, "one-shot HSE06": 6.24, "HSE06": 6.13}, {"member": "polar orthorhombic (Pca2₁), (111)", "note": "A film that we count as having left this phase is 0.04 J/m² lower in r²SCAN+rVV10. Its faces have over 11 μC/cm² of uncancelled charge. It may be partway to the tetragonal (P4₂/nmc) phase, whose crystal, turned and evenly strained, fits its middle better than its own does: the atoms are a root-mean-square 0.26 Å off, against 0.28. It was cut through a plane of cations, which left at least one face grooved or stepped, with its outer plane only partly filled. Its layers here are equal groups of cations in order of their heights as cut, and one may span two planes. It's so thin that our marks say little about its phase. It lies on another cut of the crystal than the one that breaks the fewest bonds, on which it ended higher or left its phase. Like films may lie on either cut, and a difference between them can be mainly due to that. The bare film that its change counts from lies on another cut of the crystal, so that change includes rearranging the film from one cut to the other.", "r²SCAN+rVV10": 5.12, "one-shot HSE06": 6.37, "HSE06": 6.28}, {"member": "tetragonal (P4₂/nmc), (101)", "note": "A film that we count as having left this phase is 0.06 J/m² lower in r²SCAN+rVV10. It was cut through a plane of cations, which left at least one face grooved or stepped, with its outer plane only partly filled. Its layers here are equal groups of cations in order of their heights as cut, and one may span two planes. It's so thin that our marks say little about its phase. It lies on another cut of the crystal than the one that breaks the fewest bonds, on which it ended higher or left its phase. Like films may lie on either cut, and a difference between them can be mainly due to that. The bare film that its change counts from lies on another cut of the crystal, so that change includes rearranging the film from one cut to the other. The bare film that its change counts from is only metastable, 0.02 J/m² over one that has left the phase, in r²SCAN+rVV10.", "r²SCAN+rVV10": 5.03, "one-shot HSE06": 6.33, "HSE06": 6.23}], "agreement": {"margin": 0.05, "all methods": {"on_each_member's_sign": {"agree": 4, "disagree": 0}, "on_each_pair's_order": {"agree": 3, "disagree": 0, "too_close_to_tell": 3}}, "one-shot HSE06 against r²SCAN+rVV10": {"on_each_member's_sign": {"agree": 4, "disagree": 0}, "on_each_pair's_order": {"agree": 3, "disagree": 0, "too_close_to_tell": 3}, "mean_difference": 1.27, "mean_absolute_difference_as_percent_of_the_mean_size": 25.2, "mean_absolute_difference_in_changes_between_members_as_percent_of_their_mean_size": 34.0}, "HSE06 against r²SCAN+rVV10": {"on_each_member's_sign": {"agree": 4, "disagree": 0}, "on_each_pair's_order": {"agree": 3, "disagree": 0, "too_close_to_tell": 3}, "mean_difference": 1.17, "mean_absolute_difference_as_percent_of_the_mean_size": 23.3, "mean_absolute_difference_in_changes_between_members_as_percent_of_their_mean_size": 24.0}}}, {"quantity": "the crystal's ionisation energy through the film's faces, as their mean, in eV", "methods_and_checks": ["Single points, in VASP unless another code is named, on r²SCAN+rVV10 structures that the learned potential PET-MAD searched, at 0 K with static nuclei. One-shot HSE06 is HSE06's energy and levels on r²SCAN+rVV10's orbitals, without self-consistency. The crystals' ionisation energies in HSE06, one-shot or self-consistent, against 9 from photoemission on oxides and GaN: 7% off on average (our mark is 10%), and 3 are too large in size; the changes between them are 71% off (mark 50%), and 24 of 27 go the right way. This missed our marks. A search with twice the effort, from another seed, found a lower form, by over 0.02 J/m², in 3 of 34 films with an ending or moved ions that keep their phase. The largest gain was 0.09 J/m², or 8% of their mean surface energy. The records give the forms so found, but a film with no such start may have missed as much. One-shot gaps are wider than self-consistent ones by 10% in TiO2, 32% in CeO2, and within 5% of them in our other compounds that had both."], "members": [{"member": "monoclinic (P2₁/c), (-111)", "r²SCAN+rVV10": 9.57, "one-shot HSE06": 10.3, "HSE06": 10.43}, {"member": "monoclinic (P2₁/c), (111)", "note": "It was cut through a plane of cations, which left at least one face grooved or stepped, with its outer plane only partly filled. Its layers here are equal groups of cations in order of their heights as cut, and one may span two planes. It's so thin that our marks say little about its phase. It lies on another cut of the crystal than the one that breaks the fewest bonds, on which it ended higher or left its phase. Like films may lie on either cut, and a difference between them can be mainly due to that. The bare film that its change counts from lies on another cut of the crystal, so that change includes rearranging the film from one cut to the other. Its cut leaves two unlike faces.", "r²SCAN+rVV10": 9.07, "one-shot HSE06": 9.8, "HSE06": 9.9}, {"member": "polar orthorhombic (Pca2₁), (111)", "note": "A film that we count as having left this phase is 0.04 J/m² lower in r²SCAN+rVV10. Its faces have over 11 μC/cm² of uncancelled charge. It may be partway to the tetragonal (P4₂/nmc) phase, whose crystal, turned and evenly strained, fits its middle better than its own does: the atoms are a root-mean-square 0.26 Å off, against 0.28. It was cut through a plane of cations, which left at least one face grooved or stepped, with its outer plane only partly filled. Its layers here are equal groups of cations in order of their heights as cut, and one may span two planes. It's so thin that our marks say little about its phase. It lies on another cut of the crystal than the one that breaks the fewest bonds, on which it ended higher or left its phase. Like films may lie on either cut, and a difference between them can be mainly due to that. The bare film that its change counts from lies on another cut of the crystal, so that change includes rearranging the film from one cut to the other."}, {"member": "tetragonal (P4₂/nmc), (101)", "note": "A film that we count as having left this phase is 0.06 J/m² lower in r²SCAN+rVV10. It was cut through a plane of cations, which left at least one face grooved or stepped, with its outer plane only partly filled. Its layers here are equal groups of cations in order of their heights as cut, and one may span two planes. It's so thin that our marks say little about its phase. It lies on another cut of the crystal than the one that breaks the fewest bonds, on which it ended higher or left its phase. Like films may lie on either cut, and a difference between them can be mainly due to that. The bare film that its change counts from lies on another cut of the crystal, so that change includes rearranging the film from one cut to the other. The bare film that its change counts from is only metastable, 0.02 J/m² over one that has left the phase, in r²SCAN+rVV10.", "r²SCAN+rVV10": 9.05, "one-shot HSE06": 9.75, "HSE06": 9.87}], "agreement": {"margin": 0.05, "all methods": {"on_each_member's_sign": {"agree": 3, "disagree": 0}, "on_each_pair's_order": {"agree": 2, "disagree": 0, "too_close_to_tell": 1}}, "one-shot HSE06 against r²SCAN+rVV10": {"on_each_member's_sign": {"agree": 3, "disagree": 0}, "on_each_pair's_order": {"agree": 2, "disagree": 0, "too_close_to_tell": 1}, "mean_difference": 0.72, "mean_absolute_difference_as_percent_of_the_mean_size": 7.8, "mean_absolute_difference_in_changes_between_members_as_percent_of_their_mean_size": 5.8}, "HSE06 against r²SCAN+rVV10": {"on_each_member's_sign": {"agree": 3, "disagree": 0}, "on_each_pair's_order": {"agree": 2, "disagree": 0, "too_close_to_tell": 1}, "mean_difference": 0.837, "mean_absolute_difference_as_percent_of_the_mean_size": 9.1, "mean_absolute_difference_in_changes_between_members_as_percent_of_their_mean_size": 7.7}}}, {"quantity": "the energy of the change from the bare film, against free HF and H2O at 0 K, in eV for each (O replaced by 2 F)", "methods_and_checks": ["Single points, in VASP unless another code is named, on r²SCAN+rVV10 structures that the learned potential PET-MAD searched, at 0 K with static nuclei. One-shot HSE06 is HSE06's energy and levels on r²SCAN+rVV10's orbitals, without self-consistency. It hasn't been checked against measurements. A search with twice the effort, from another seed, found a lower form, by over 0.02 J/m², in 3 of 34 films with an ending or moved ions that keep their phase. The largest gain was 0.09 J/m², or 8% of their mean surface energy. The records give the forms so found, but a film with no such start may have missed as much."], "members": [{"member": "monoclinic (P2₁/c), (-111)", "r²SCAN+rVV10": -1.766, "r²SCAN": -1.681, "PBEsol": -1.458, "LDA": -1.774, "one-shot HSE06": -1.434, "HSE06": -1.437}, {"member": "monoclinic (P2₁/c), (111)", "note": "It was cut through a plane of cations, which left at least one face grooved or stepped, with its outer plane only partly filled. Its layers here are equal groups of cations in order of their heights as cut, and one may span two planes. It's so thin that our marks say little about its phase. It lies on another cut of the crystal than the one that breaks the fewest bonds, on which it ended higher or left its phase. Like films may lie on either cut, and a difference between them can be mainly due to that. The bare film that its change counts from lies on another cut of the crystal, so that change includes rearranging the film from one cut to the other. Its cut leaves two unlike faces.", "r²SCAN+rVV10": -1.901, "r²SCAN": -1.863, "PBEsol": -1.646, "LDA": -1.869, "one-shot HSE06": -1.703, "HSE06": -1.705}, {"member": "polar orthorhombic (Pca2₁), (111)", "note": "A film that we count as having left this phase is 0.04 J/m² lower in r²SCAN+rVV10. Its faces have over 11 μC/cm² of uncancelled charge. It may be partway to the tetragonal (P4₂/nmc) phase, whose crystal, turned and evenly strained, fits its middle better than its own does: the atoms are a root-mean-square 0.26 Å off, against 0.28. It was cut through a plane of cations, which left at least one face grooved or stepped, with its outer plane only partly filled. Its layers here are equal groups of cations in order of their heights as cut, and one may span two planes. It's so thin that our marks say little about its phase. It lies on another cut of the crystal than the one that breaks the fewest bonds, on which it ended higher or left its phase. Like films may lie on either cut, and a difference between them can be mainly due to that. The bare film that its change counts from lies on another cut of the crystal, so that change includes rearranging the film from one cut to the other.", "r²SCAN+rVV10": -1.869, "r²SCAN": -1.832, "PBEsol": -1.624, "LDA": -1.855, "one-shot HSE06": -1.678, "HSE06": -1.681}, {"member": "tetragonal (P4₂/nmc), (101)", "note": "A film that we count as having left this phase is 0.06 J/m² lower in r²SCAN+rVV10. It was cut through a plane of cations, which left at least one face grooved or stepped, with its outer plane only partly filled. Its layers here are equal groups of cations in order of their heights as cut, and one may span two planes. It's so thin that our marks say little about its phase. It lies on another cut of the crystal than the one that breaks the fewest bonds, on which it ended higher or left its phase. Like films may lie on either cut, and a difference between them can be mainly due to that. The bare film that its change counts from lies on another cut of the crystal, so that change includes rearranging the film from one cut to the other. The bare film that its change counts from is only metastable, 0.02 J/m² over one that has left the phase, in r²SCAN+rVV10.", "r²SCAN+rVV10": -1.831, "r²SCAN": -1.804, "PBEsol": -1.598, "LDA": -1.819, "one-shot HSE06": -1.662, "HSE06": -1.664}], "agreement": {"margin": 0.03, "all methods": {"on_each_member's_sign": {"agree": 4, "disagree": 0}, "on_each_pair's_order": {"agree": 4, "disagree": 0, "too_close_to_tell": 2}}, "r²SCAN against r²SCAN+rVV10": {"on_each_member's_sign": {"agree": 4, "disagree": 0}, "on_each_pair's_order": {"agree": 5, "disagree": 0, "too_close_to_tell": 1}, "mean_difference": 0.0467, "mean_absolute_difference_as_percent_of_the_mean_size": 2.5, "mean_absolute_difference_in_changes_between_members_as_percent_of_their_mean_size": 39.5}, "PBEsol against r²SCAN+rVV10": {"on_each_member's_sign": {"agree": 4, "disagree": 0}, "on_each_pair's_order": {"agree": 4, "disagree": 0, "too_close_to_tell": 2}, "mean_difference": 0.26, "mean_absolute_difference_as_percent_of_the_mean_size": 14.1, "mean_absolute_difference_in_changes_between_members_as_percent_of_their_mean_size": 53.0}, "LDA against r²SCAN+rVV10": {"on_each_member's_sign": {"agree": 4, "disagree": 0}, "on_each_pair's_order": {"agree": 5, "disagree": 0, "too_close_to_tell": 1}, "mean_difference": 0.0125, "mean_absolute_difference_as_percent_of_the_mean_size": 0.9, "mean_absolute_difference_in_changes_between_members_as_percent_of_their_mean_size": 27.5}, "one-shot HSE06 against r²SCAN+rVV10": {"on_each_member's_sign": {"agree": 4, "disagree": 0}, "on_each_pair's_order": {"agree": 4, "disagree": 0, "too_close_to_tell": 2}, "mean_difference": 0.223, "mean_absolute_difference_as_percent_of_the_mean_size": 12.1, "mean_absolute_difference_in_changes_between_members_as_percent_of_their_mean_size": 112.0}, "HSE06 against r²SCAN+rVV10": {"on_each_member's_sign": {"agree": 4, "disagree": 0}, "on_each_pair's_order": {"agree": 4, "disagree": 0, "too_close_to_tell": 2}, "mean_difference": 0.22, "mean_absolute_difference_as_percent_of_the_mean_size": 11.9, "mean_absolute_difference_in_changes_between_members_as_percent_of_their_mean_size": 111.5}}}, {"quantity": "the mean surface stress, in N/m", "methods_and_checks": ["Single points, in VASP unless another code is named, on r²SCAN+rVV10 structures that the learned potential PET-MAD searched, at 0 K with static nuclei. One-shot HSE06 is HSE06's energy and levels on r²SCAN+rVV10's orbitals, without self-consistency. It hasn't been checked against measurements. A search with twice the effort, from another seed, found a lower form, by over 0.02 J/m², in 3 of 34 films with an ending or moved ions that keep their phase. The largest gain was 0.09 J/m², or 8% of their mean surface energy. The records give the forms so found, but a film with no such start may have missed as much."], "members": [{"member": "monoclinic (P2₁/c), (-111)", "r²SCAN+rVV10": -0.78}, {"member": "monoclinic (P2₁/c), (111)", "note": "It was cut through a plane of cations, which left at least one face grooved or stepped, with its outer plane only partly filled. Its layers here are equal groups of cations in order of their heights as cut, and one may span two planes. It's so thin that our marks say little about its phase. It lies on another cut of the crystal than the one that breaks the fewest bonds, on which it ended higher or left its phase. Like films may lie on either cut, and a difference between them can be mainly due to that. The bare film that its change counts from lies on another cut of the crystal, so that change includes rearranging the film from one cut to the other. Its cut leaves two unlike faces.", "r²SCAN+rVV10": 0.03}, {"member": "polar orthorhombic (Pca2₁), (111)", "note": "A film that we count as having left this phase is 0.04 J/m² lower in r²SCAN+rVV10. Its faces have over 11 μC/cm² of uncancelled charge. It may be partway to the tetragonal (P4₂/nmc) phase, whose crystal, turned and evenly strained, fits its middle better than its own does: the atoms are a root-mean-square 0.26 Å off, against 0.28. It was cut through a plane of cations, which left at least one face grooved or stepped, with its outer plane only partly filled. Its layers here are equal groups of cations in order of their heights as cut, and one may span two planes. It's so thin that our marks say little about its phase. It lies on another cut of the crystal than the one that breaks the fewest bonds, on which it ended higher or left its phase. Like films may lie on either cut, and a difference between them can be mainly due to that. The bare film that its change counts from lies on another cut of the crystal, so that change includes rearranging the film from one cut to the other."}, {"member": "tetragonal (P4₂/nmc), (101)", "note": "A film that we count as having left this phase is 0.06 J/m² lower in r²SCAN+rVV10. It was cut through a plane of cations, which left at least one face grooved or stepped, with its outer plane only partly filled. Its layers here are equal groups of cations in order of their heights as cut, and one may span two planes. It's so thin that our marks say little about its phase. It lies on another cut of the crystal than the one that breaks the fewest bonds, on which it ended higher or left its phase. Like films may lie on either cut, and a difference between them can be mainly due to that. The bare film that its change counts from lies on another cut of the crystal, so that change includes rearranging the film from one cut to the other. The bare film that its change counts from is only metastable, 0.02 J/m² over one that has left the phase, in r²SCAN+rVV10.", "r²SCAN+rVV10": -1.28}]}]}